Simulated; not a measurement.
{"formula": "NiPdSi", "space_group": "P-62m", "property": "plasma frequency and Fermi velocity", "method": {"name": "r²SCAN", "program": "The DFT code and BoltzTraP2 26.3.1", "known_error": "In our tests on 28 metals, its plasma frequencies missed the measured ones by 13% in the median and were mostly too high, most of all in the magnets Fe and FeSn, at 1.7 and 2.6 times the measured."}, "notes": ["BoltzTraP2 interpolated the bands from 378 irreducible k-points. The sums over the Fermi surface are at 300 K, without spin–orbit coupling. The plasma frequency is Drude's, unscreened. All electrons are taken to have one mean free path λ, which isn't calculated. Correlations that make electrons heavier are left out.", "The remaining notes are on the crystal's structure and ground state.", "A real form can lie above another if it is made at high pressure or temperature. DFT can also misrank two forms, as r²SCAN puts rutile above anatase, and hcp Co above bcc."], "caution": "The crystal's structure or ground state is in some doubt; see the notes after the results.", "values": {"plasma_frequency_eV": 3.73, "rms_fermi_velocity_1e5_m_per_s": 5.35, "resistivity_times_mean_free_path_1e-16_ohm_m2": 19.4, "lowest_plasma_frequency_eV": 3.58, "highest_plasma_frequency_eV": 4.01, "resistivity_times_mean_free_path_along_best_axis_1e-16_ohm_m2": 16.0, "resistivity_times_mean_free_path_along_worst_axis_1e-16_ohm_m2": 21.7}, "structure": {"cell": {"a": 6.086, "c": 3.489}, "sites": [["Ni", "3f", 0.2529, 0, 0], ["Pd", "3g", 0.5996, 0, 0.5], ["Si", "1b", 0, 0, 0.5], ["Si", "2c", "1/3", "2/3", 0]], "relaxed_in": "r²SCAN", "starting_structure": "a calculated one from the Materials Project"}, "ground_state": {"method": "r²SCAN", "program": "dft", "energy_above_hull_meV_per_atom": 41, "magnetic_order": "none"}, "notes_on_the_results": {"notes": ["The plasma frequency is 3.58 eV in the ab plane and 4.01 along c, with a root mean square of 3.73.", "The resistivity times λ is 21.7 × 10⁻¹⁶ Ω m² in the ab plane and 16.0 along c, with a harmonic mean of 19.4.", "The remaining notes are on the crystal's structure and ground state.", "The crystal lies 41 meV per atom above another structure of this formula, one built by analogy with a form of NiPdGe, in space group P4/nmm."]}, "run_times": {"this_property": ["r²SCAN single point with band energies, 2 runs (9 atoms, 539 k-points): 17 s (bands at 70 k-points) and 24 s (bands at 160 k-points) on 4 vCPUs (AMD EPYC).", "r²SCAN single point with band energies, 3 runs (9 atoms, 539 k-points): from 14 s (bands at 320 k-points) to 25 s (bands at 378 k-points) on 16 vCPUs (AMD EPYC), summing to 57 s.", "BoltzTraP2, band interpolation and Boltzmann transport, 3 runs (9 atoms, 4 bands): from 3 s (70 irreducible k-points) to 4 s (378 irreducible k-points) on 4 vCPUs (AMD EPYC), summing to 10 s.", "Together these used 19 vCPU-minutes."]}}